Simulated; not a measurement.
{"property": "adsorption energy", "adsorbate": "MeOH", "adsorbate_name": "methanol", "adsorbate_formula": "CH4O", "surface": "bare β-Ga₂O₃(010)", "series": ["Adsorption of water and the alcohols, ROH, on bare β-Ga₂O₃(010), changing the group R", "Adsorption of MeOH on bare oxides, changing the oxide", "Adsorption of MeOH on β-Ga₂O₃(010), changing how the surface is ended"], "definition": "The energy of the slab with one adsorbate, less those of the relaxed clean slab and the free adsorbate, so that a negative one means binding. It has no zero-point, thermal or spin–orbit term.", "method": "Plane-wave PAW DFT, with a dipole correction and Gaussian smearing of 0.01 eV, extrapolated to none. r²SCAN+rVV10 relaxed the slabs at a cutoff of 570 eV with the Γ point. rev-vdW-DF2, RPBE-D3, HSE06-D3 and ωB97M-V are self-consistent single points on those structures, at 510 eV (570 for ωB97M-V). D3 is the dftd3 library's, with zero damping for RPBE and Becke–Johnson damping for HSE06. The free adsorbate is in a box, at Γ. The DFT code's cutoffs are the middle of a smooth edge, and its single points have its search for lower electronic states. The slab's runs have no spin, and that with the adsorbate was tested for a magnetic state.", "slab": "The slab was cut from the bulk crystal, with 6 planes, of which the lowest 2 are held. Its back is bare and relaxed. Its cell has 48 Ga and 72 O, and one adsorbate on one side, which is 0.73 per nm².", "search": "The learned potential PET-MAD with D3 proposed poses from 80 starts and 48 further moves. DFT took a few steps in 8 trials, and went on to relax 2. The search was for the whole molecule, and didn't look for its reactions, whose products may lie much lower. Starts were put in contact, so a barrier may lie between the gas and a structure here.", "known_errors": "Against 25 measured energies of small molecules on bare MgO, TiO₂ and ZnO, r²SCAN+rVV10 passed our check. It missed them by 0.12 eV on average (20% of their mean), always binding too strongly, and changes between like cases by 0.08 eV (23%). The other methods' errors in the energies were 9% in rev-vdW-DF2, 17% in RPBE-D3, 24% in HSE06-D3 and 19% in ωB97M-V. In 76 adsorptions of molecules on silicon and, less often, its oxide and nitride, mostly weak ones, the mean differences from our values corrected to CCSD(T) were 8% (0.05 eV) for r²SCAN+rVV10, 10% for rev-vdW-DF2, 12% for ωB97M-V, 15% for RPBE-D3 and 17% for HSE06-D3. In 70 random cases, two searches that were at least as thorough as this one differed by over 0.05 eV in five (by up to 1.2 eV, or about 50%), and in a sixth only one of them found a minimum with the molecule whole. So a lower structure is missed in a few per cent or more. In 25 cases, 1.3 to 2 times the area moved the energy by 0.02 eV on average (1%), and 0.19 at most. In 27 cases on nine crystalline faces, a slab half as thick again moved it by 0.01 eV on average (1%) and 0.08 at most, but on rutile TiO₂(110) the thickness moved it by up to 0.3 eV (12%).", "notes": ["The energies here count from a higher, metastable form."], "adsorption_energy_eV": {"r²SCAN+rVV10": -1.91, "rev-vdW-DF2": -1.7, "RPBE-D3": -1.5, "HSE06-D3": -1.82, "ωB97M-V": -1.85}, "agreement": "The 5 functionals agree on the sign. They span 0.41 eV, or 21% of r²SCAN+rVV10's value.", "log10_of_the_desorption_rate_per_s": {"about": "Only an estimate, which takes the binding energy for the barrier. Its prefactor of 1e15 per second is assumed, and could be off by two or three powers of ten. Each 0.1 eV of error in the energy is about another, and r²SCAN+rVV10 mostly binds too strongly, so the true rate is probably higher, and may lie outside the range. A reaction may come first.", "150 °C": {"r²SCAN+rVV10": -8, "range_over_the_functionals": [-8, -3]}, "300 °C": {"r²SCAN+rVV10": -2, "range_over_the_functionals": [-2, 2]}}, "in_r²SCAN+rVV10": {"geometry": {"about": "A bond here is a distance within 0.4 Å of the sum of two covalent radii, or 0.3 Å with H.", "binding": "Its O is bonded to 1 Ga of the surface. It donates 1 hydrogen bond.", "bonds_to_the_surface": {"adsorbate O (which had bonds to 1 C and 1 H) to surface Ga (which had bonds to 3 O)": {"ang": [1.95], "bond_index_ICOBI": [0.46]}}, "hydrogen_bonds_ang": [{"adsorbate O–H···O": 1.49}], "height_of_its_lowest_O_over_the_outermost_O_ang": 1.29, "its_most_changed_bonds_free_and_adsorbed_ang": {"O–H": [[0.96, 1.045]], "C–O": [[1.42, 1.444]], "C–H": [[1.095, 1.088], [1.095, 1.092], [1.088, 1.088]]}, "angles_free_and_adsorbed_deg": {"at its bonded O": [[108.1], [110.1]]}, "largest_move_in_the_slab_but_for_H_ang": {"Ga": 0.32}, "shortest_distance_to_its_periodic_images_ang": 9.97}, "parts_of_the_energy_eV": {"straining_the_slab": 0.32, "straining_the_adsorbate": 0.19, "joining_the_two_in_those_shapes": -2.42}, "rVV10's_term_within_the_whole_eV": -0.19, "bader_charges_e": {"net_on_the_adsorbate's_atoms": 0.05, "at_its_closest_bonds_before_and_after": {"adsorbate O (which had bonds to 1 C and 1 H)": [-1.11, -1.21], "surface Ga (which had bonds to 3 O)": [1.85, 1.93]}}, "dipole_of_the_free_adsorbate_debye": 1.6, "shift_of_the_vacuum_level_on_adsorption_eV": -0.56, "vibrations": {"about": "Harmonic and unscaled. The slab is fixed but for atoms bonded to the adsorbate (unless 6.5 or more times as heavy as their partner), so some modes are partly the slab's. The zero-point change is with all of it fixed. The adsorbed list has only modes with over 12% of their kinetic energy on the adsorbate. Modes against the surface are rough, and those under 100 cm⁻¹ aren't listed.", "free_per_cm": [3829, 3113, 3035, 2982, 1507, 1494, 1472, 1373, 1172, 1082, 1041, 301], "adsorbed_per_cm": [3140, 3116, 3028, 2311, 1559, 1500, 1485, 1457, 1183, 1176, 1075, 1005, 460, 249, 218, 172, 120, 109], "change_of_zero_point_energy_on_adsorption_eV": 0.05}, "structure": {"about": "In Å, from the slab's nearest atom, with z along the outward normal.", "cell_ang": [[11.595, 0.0, 0.0], [-2.913, 11.854, 0.0], [0.0, 0.0, 25.0]], "adsorbate": ["C -0.73 2.16 2.51", "O -1.30 1.77 1.24", "H 0.26 2.59 2.36", "H -1.39 2.91 2.95", "H -0.69 1.28 3.15", "H -0.77 0.96 0.84"], "nearest_atoms_of_the_slab": ["O 0.00 0.00 0.00", "Ga -1.22 3.09 -0.19", "O -2.60 -0.45 -0.06", "Ga -1.12 -0.01 -1.56", "O -1.31 1.91 -1.62", "O 0.35 3.88 -0.07", "Ga 1.66 0.36 -0.46", "O -2.71 4.14 -0.11", "Ga -4.14 0.43 -0.38", "O 1.77 1.78 -1.60"]}}, "orbital_levels_from_the_vacuum_eV": {"about": "A thin slab's edges differ from a thick crystal's, and may be those of either face. An empty level within 1.2 eV of the vacuum is left out.", "r²SCAN+rVV10": {"clean_slab_over_the_whole_zone": {"highest_filled": -6.41, "lowest_empty": -4.49}, "free_adsorbate": {"highest_filled": -6.6}, "with_the_adsorbate_on_the_mesh": {"highest_filled": -5.85, "lowest_empty": -3.91, "shares_of_those_on_the_adsorbate": [0.0, 0.01]}}, "HSE06": {"clean_slab_over_the_whole_zone": {"highest_filled": -7.19, "lowest_empty": -4.08}, "free_adsorbate": {"highest_filled": -7.58}, "with_the_adsorbate_on_the_mesh": {"highest_filled": -6.64, "lowest_empty": -3.51, "shares_of_those_on_the_adsorbate": [0.0, 0.01]}}}, "runs_below": "They are those on the slab with its adsorbate, and any that ran out of memory. The references' had like inputs, and are left out with their warnings. The first steps were stopped after six on purpose, which the DFT code can call a failure.", "run_times": ["search for poses with the learned potential PET-MAD-S 1.6.0 and D3 (126 atoms): 944 s on 16 vCPUs (AMD EPYC).", "r²SCAN+rVV10 first steps from several poses in the DFT code, 2 runs (126 atoms): 389 to 391 s each on 8 vCPUs (AMD EPYC).", "r²SCAN+rVV10 relaxation, 2 runs (126 atoms): 106 to 119 s each on 8 vCPUs (AMD EPYC).", "r²SCAN+rVV10 forces at displaced structures, for vibrations, in the DFT code (126 atoms): 1,327 s on 8 vCPUs (AMD EPYC).", "r²SCAN+rVV10 single point, 2 runs (126 atoms): 158 to 283 s each on 8 vCPUs (AMD EPYC, Intel Xeon).", "rev-vdW-DF2 and RPBE single points (126 atoms): 57 s on 8 vCPUs (AMD EPYC).", "HSE06 single point (126 atoms): 17 s on one H100.", "ωB97M-V single point (126 atoms): 24 s on one H200."]}